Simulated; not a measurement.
{"material": "amorphous SiO₂/largely crystalline HfO₂ with an oxide layer of U", "family": "dipole layers between amorphous silica and largely crystalline hafnia", "design": {"dopant": "U", "codopant": null, "share": 50}, "added_cations_1e14_per_cm2": {"U": 7.26}, "method": "Learned potentials made this structure. NEP89 quenched the two films, and PET-MAD relaxed them, and then, with every mass set to 25 u, melted the middle of the stack at 5000 K, held it at 3200 K for 4.5 ps, cooled it to 1400 K in 9 ps and then to 100 K, and relaxed it. r²SCAN at 500 eV (PAW, Γ point, dipole correction) then relaxed it for up to 12 steps, towards 0.12 eV/Å. Atoms tagged 0 stayed where the potentials put them, and those tagged 2 moved as one body. The undoped stacks' and crystalline oxides' values were calculated beforehand in the DFT code, with the same PAW files. A threshold shift is the vacuum step of a blank, which is the same stack with a layer of HfO₂, less this stack's.", "check_against_measurements": "This method missed its check: for six elements, differences between mean shifts were 0.32 V off, where 0.25 was allowed and predicting no change gives 0.44. That supports a large change's direction, and not its size. The other quantities are unchecked. No measured shift was compared for U.", "limits": "There is no silicon channel, gate metal or fixed charge, and the layer was put at the interface by hand. The potentials have no explicit long-range electrostatics. PET-MAD's energies favour large dipoles more than r²SCAN's do, so it probably exaggerates differences between layers. The slab's free faces can set its gap. The melt's height is fixed by an assumed volume for each oxide, which the added thickness mostly repeats.", "note": "This is one small glass. Its step scatters from glass to glass by 0.6 to 1.2 V, depending on the layer, so only the mean of many is a prediction. A state's shares are as the DFT code divides it among the atoms, and another division would give other shares.", "zero_of_the_shifts": "The blank only adds HfO₂ to HfO₂, which should shift nothing, yet its vacuum step lies 0.26 ± 0.05 V from that of the stack with no layer, for an unknown cause. So the zero of these shifts is unsure by about that much, and those from the blank were mostly more negative than the measured ones.", "threshold_shift_of_all_cells_V": {"mean": -0.264, "standard_error": 0.067, "cells": 119, "mean_from_the_stack_with_no_layer": -0.005}, "left_out_of_the_mean_because": "the gap was under 0.2 eV", "r2SCAN": {"vacuum_step_hafnia_less_silica_eV": -0.452, "slab_gap_eV": 0.027, "highest_filled_state_shares": {"O": 0.09, "Si": 0.0, "Hf": 0.0, "U": 0.9}, "lowest_empty_state_shares": {"O": 0.09, "Si": 0.0, "Hf": 0.0, "U": 0.91}, "threshold_shift_V": -1.192, "largest_force_left_eV_per_angstrom": 0.091, "dopants": {"U": {"effective_coordination_number": 4.48, "oxygen_bond_angstrom": 2.022, "share_of_its_oxygens_on_Si": 0.22, "share_of_its_oxygens_on_Hf": 0.51}}, "Si_O_Si_bridges": 40, "oxygens_on_one_Si": 15, "O_O_bonds": 1}, "structure_from_the_learned_potentials": {"cell_angstrom": [10.5, 10.5, 30.0], "elements": "O Si Si O O Si Si O O Si O O Si O O O O O Si O O O O O O O O O Si O O Si O O O Si Si O O O Si O O O Si O O Si O O Si Si Si O Si O O O O Si O O Si Si Si O Si Si O O O O O O Hf O Hf Hf O O O O Hf Hf O Hf O O O O O O Hf Hf O O Hf Hf O O Hf O O Hf Hf O O O O Hf Hf O O Hf O O Hf O O O O O Hf O O Hf O Hf O Hf O O O O Hf O O O Hf O O O O Hf U O O O O O U U O U O O O O O O O O O O O O U O O U O O U O U O", "tags": "01110100000101101000111101010101000000001111011110100011100101011101100111221122212122111222121122112212222111121121112212121211122222121122112111111111111111111111111111111111", "positions_angstrom": [[0.079, 10.281, 7.366], [8.247, 3.495, 15.968], [7.067, 5.596, 10.611], [1.094, 3.77, 9.535], [1.404, 2.57, 7.162], [6.66, 3.18, 8.832], [5.028, 10.358, 6.73], [2.867, 2.865, 5.052], [10.083, 4.404, 7.386], [9.795, 4.608, 5.774], [2.537, 8.238, 8.134], [7.78, 2.316, 9.698], [1.362, 2.436, 5.541], [8.946, 8.662, 11.622], [5.351, 3.248, 18.726], [9.0, 10.304, 5.207], [7.965, 6.84, 10.077], [5.268, 10.115, 8.309], [1.043, 3.939, 7.962], [8.203, 4.44, 5.423], [8.894, 9.082, 8.941], [5.653, 6.174, 11.163], [8.497, 5.954, 13.943], [0.813, 7.595, 10.228], [4.459, 1.349, 6.427], [2.398, 7.822, 17.909], [0.972, 0.906, 5.15], [4.482, 8.182, 9.904], [0.024, 10.211, 5.728], [2.316, 4.037, 11.869], [4.045, 9.175, 6.197], [4.533, 1.865, 10.748], [6.815, 3.069, 7.206], [0.403, 8.743, 5.207], [2.076, 5.134, 7.567], [9.358, 0.05, 8.418], [3.682, 5.298, 7.789], [0.218, 3.483, 5.014], [10.279, 6.094, 5.324], [7.656, 1.917, 5.087], [4.253, 6.708, 10.551], [1.581, 0.276, 16.806], [7.768, 4.729, 11.795], [4.732, 0.255, 10.773], [0.621, 7.326, 5.947], [3.859, 5.612, 9.376], [2.976, 2.073, 10.298], [5.29, 9.575, 9.839], [6.779, 9.259, 10.348], [2.228, 7.192, 5.737], [7.624, 4.706, 13.423], [4.264, 2.882, 5.898], [7.805, 0.562, 5.952], [8.265, 0.832, 7.497], [9.674, 1.813, 10.814], [5.347, 2.488, 9.46], [6.795, 4.717, 9.273], [6.435, 10.212, 5.948], [4.238, 3.925, 7.155], [1.855, 4.392, 13.383], [4.31, 6.599, 7.036], [8.988, 3.103, 10.044], [3.308, 7.849, 6.746], [1.777, 3.004, 10.785], [1.139, 7.787, 8.745], [10.051, 0.79, 9.631], [7.058, 3.302, 5.635], [8.151, 8.433, 10.242], [3.088, 6.892, 11.651], [5.545, 3.432, 5.018], [0.199, 7.421, 7.532], [0.568, 2.208, 11.494], [10.03, 0.326, 21.402], [9.945, 6.367, 16.452], [4.299, 3.836, 23.46], [0.418, 3.839, 24.935], [2.904, 9.904, 18.104], [4.78, 3.364, 14.057], [5.715, 5.591, 22.978], [3.185, 5.586, 23.172], [2.859, 0.335, 24.983], [1.052, 3.213, 14.13], [6.963, 2.085, 24.561], [4.097, 2.119, 20.236], [8.436, 5.587, 23.173], [6.964, 9.085, 24.561], [4.588, 0.402, 21.226], [1.738, 9.926, 19.695], [4.333, 8.827, 19.277], [8.108, 7.335, 24.985], [5.668, 3.839, 24.933], [5.712, 2.089, 22.975], [3.161, 7.305, 16.104], [1.714, 9.084, 24.562], [4.766, 9.273, 13.486], [5.061, 3.7, 16.141], [1.714, 5.585, 24.563], [4.301, 7.337, 23.462], [4.456, 3.854, 21.285], [6.283, 10.499, 16.714], [1.714, 2.086, 24.561], [0.418, 0.339, 24.934], [7.282, 4.172, 21.183], [9.551, 3.836, 23.461], [9.55, 7.338, 23.461], [0.417, 7.341, 24.937], [0.463, 2.09, 22.977], [6.051, 4.777, 13.73], [1.979, 2.957, 16.785], [5.423, 1.961, 17.074], [0.482, 5.684, 20.868], [3.186, 9.085, 23.173], [9.662, 7.254, 21.279], [8.463, 7.22, 19.355], [8.109, 0.335, 24.983], [2.168, 2.195, 20.351], [3.182, 7.109, 19.688], [7.178, 5.617, 18.894], [2.859, 7.333, 24.985], [3.185, 2.088, 23.172], [3.868, 9.216, 16.263], [8.436, 9.087, 23.173], [5.75, 5.051, 17.494], [2.86, 3.835, 24.986], [9.988, 5.917, 19.099], [9.55, 0.337, 23.46], [1.694, 7.413, 20.988], [5.595, 9.111, 20.793], [6.966, 10.185, 19.602], [4.299, 0.337, 23.46], [5.667, 0.34, 24.934], [0.465, 5.591, 22.978], [8.436, 2.087, 23.171], [5.667, 7.34, 24.936], [0.388, 9.072, 20.835], [0.464, 9.09, 22.977], [6.956, 7.528, 20.648], [6.917, 7.987, 15.016], [6.964, 5.585, 24.562], [5.714, 9.089, 22.978], [4.644, 5.803, 19.151], [4.763, 1.472, 15.102], [8.11, 3.835, 24.985], [0.214, 2.093, 20.652], [0.948, 1.795, 15.689], [7.566, 4.951, 16.372], [9.833, 3.397, 16.336], [0.008, 0.769, 14.376], [7.426, 2.359, 16.802], [10.093, 3.875, 21.332], [9.217, 10.002, 13.21], [5.986, 5.34, 20.741], [0.223, 3.395, 18.864], [8.319, 10.47, 18.185], [3.243, 4.569, 14.176], [4.879, 6.48, 16.459], [7.938, 8.105, 17.587], [8.11, 3.383, 14.313], [4.821, 2.501, 12.204], [9.361, 1.346, 19.163], [2.278, 7.741, 14.346], [0.931, 9.486, 12.4], [4.491, 7.293, 21.326], [8.802, 1.087, 11.948], [1.99, 5.35, 19.487], [4.084, 1.049, 18.376], [5.555, 9.867, 14.982], [9.561, 8.968, 19.333], [0.939, 5.728, 13.184], [8.431, 7.106, 15.692], [1.916, 5.639, 16.506], [9.774, 8.419, 14.252], [0.8, 4.693, 17.699], [9.327, 0.036, 16.658], [1.324, 7.643, 12.592], [7.457, 10.432, 14.033]]}, "structure_after_r2SCAN": {"cell_angstrom": [10.5, 10.5, 30.0], "elements": "O Si Si O O Si Si O O Si O O Si O O O O O Si O O O O O O O O O Si O O Si O O O Si Si O O O Si O O O Si O O Si O O Si Si Si O Si O O O O Si O O Si Si Si O Si Si O O O O O O Hf O Hf Hf O O O O Hf Hf O Hf O O O O O O Hf Hf O O Hf Hf O O Hf O O Hf Hf O O O O Hf Hf O O Hf O O Hf O O O O O Hf O O Hf O Hf O Hf O O O O Hf O O O Hf O O O O Hf U O O O O O U U O U O O O O O O O O O O O O U O O U O O U O U O", "tags": "01110100000101101000111101010101000000001111011110100011100101011101100111221122212122111222121122112212222111121121112212121211122222121122112111111111111111111111111111111111", "positions_angstrom": [[0.079, 10.281, 7.366], [8.509, 3.773, 15.901], [7.101, 5.652, 10.572], [1.096, 3.785, 9.528], [1.404, 2.57, 7.162], [6.657, 3.218, 8.825], [5.028, 10.358, 6.73], [2.867, 2.865, 5.052], [10.083, 4.404, 7.386], [9.795, 4.608, 5.774], [2.537, 8.238, 8.134], [7.798, 2.373, 9.672], [1.362, 2.436, 5.541], [8.98, 8.736, 11.63], [5.672, 3.592, 18.651], [9.0, 10.304, 5.207], [7.935, 6.927, 10.031], [5.268, 10.115, 8.309], [1.043, 3.939, 7.962], [8.203, 4.44, 5.423], [8.903, 9.1, 8.948], [5.675, 6.161, 11.152], [8.695, 6.164, 13.837], [0.807, 7.576, 10.229], [4.459, 1.349, 6.427], [2.697, 8.168, 17.818], [0.972, 0.906, 5.15], [4.538, 8.195, 9.904], [0.024, 10.211, 5.728], [2.337, 4.206, 11.787], [4.045, 9.175, 6.197], [4.552, 1.914, 10.76], [6.815, 3.069, 7.206], [0.403, 8.743, 5.207], [2.076, 5.134, 7.567], [9.358, 0.05, 8.418], [3.682, 5.298, 7.789], [0.218, 3.483, 5.014], [10.279, 6.094, 5.324], [7.656, 1.917, 5.087], [4.28, 6.723, 10.549], [2.197, 0.517, 16.436], [7.928, 4.846, 11.716], [4.721, 0.299, 10.764], [0.621, 7.326, 5.947], [3.869, 5.628, 9.369], [2.986, 2.128, 10.355], [5.302, 9.611, 9.851], [6.8, 9.352, 10.361], [2.228, 7.192, 5.737], [7.849, 4.886, 13.347], [4.264, 2.882, 5.898], [7.805, 0.562, 5.952], [8.265, 0.832, 7.497], [9.68, 1.908, 10.758], [5.352, 2.513, 9.448], [6.814, 4.759, 9.242], [6.435, 10.212, 5.948], [4.238, 3.925, 7.155], [2.1, 4.531, 13.357], [4.31, 6.599, 7.036], [9.011, 3.182, 9.945], [3.308, 7.849, 6.746], [1.794, 3.083, 10.805], [1.141, 7.774, 8.753], [10.053, 0.84, 9.606], [7.058, 3.302, 5.635], [8.157, 8.502, 10.27], [3.125, 6.933, 11.645], [5.545, 3.432, 5.018], [0.199, 7.421, 7.532], [0.56, 2.299, 11.49], [10.467, 0.781, 21.363], [10.265, 6.593, 16.308], [4.704, 4.298, 23.405], [0.822, 4.301, 24.88], [3.263, 10.247, 17.976], [4.994, 3.538, 14.006], [6.119, 6.053, 22.922], [3.59, 6.048, 23.117], [3.264, 0.797, 24.928], [1.548, 3.216, 14.107], [7.367, 2.547, 24.506], [4.435, 2.557, 20.169], [8.841, 6.048, 23.118], [7.368, 9.546, 24.506], [4.917, 0.839, 21.17], [2.013, 10.33, 19.495], [4.654, 9.207, 19.208], [8.513, 7.796, 24.929], [6.073, 4.301, 24.877], [6.117, 2.551, 22.92], [3.418, 7.591, 16.003], [2.119, 9.546, 24.507], [5.214, 9.524, 13.466], [5.322, 3.954, 16.08], [2.118, 6.047, 24.508], [4.705, 7.798, 23.407], [4.866, 4.286, 21.22], [6.622, 10.788, 16.736], [2.118, 2.547, 24.506], [0.822, 0.801, 24.879], [7.658, 4.739, 21.042], [9.956, 4.298, 23.406], [9.954, 7.8, 23.406], [0.822, 7.802, 24.882], [0.868, 2.552, 22.922], [6.281, 4.915, 13.658], [2.082, 3.163, 16.897], [5.72, 2.242, 17.016], [0.814, 6.147, 20.803], [3.591, 9.547, 23.118], [10.027, 7.727, 21.215], [8.805, 7.671, 19.246], [8.514, 0.797, 24.928], [2.5, 2.658, 20.274], [3.501, 7.485, 19.578], [7.45, 6.139, 18.763], [3.263, 7.795, 24.93], [3.59, 2.55, 23.116], [4.301, 9.422, 16.201], [8.84, 9.548, 23.117], [6.024, 5.344, 17.436], [3.264, 4.297, 24.931], [10.321, 6.384, 19.032], [9.954, 0.799, 23.404], [2.058, 7.856, 20.894], [5.918, 9.565, 20.712], [7.222, 10.65, 19.539], [4.703, 0.799, 23.405], [6.072, 0.802, 24.878], [0.869, 6.052, 22.923], [8.84, 2.549, 23.116], [6.072, 7.801, 24.881], [0.744, 9.525, 20.766], [0.869, 9.551, 22.922], [7.312, 7.994, 20.575], [7.087, 8.053, 15.067], [7.369, 6.047, 24.507], [6.119, 9.551, 22.923], [4.928, 6.131, 19.106], [5.148, 1.686, 15.06], [8.514, 4.297, 24.93], [0.554, 2.571, 20.629], [1.034, 1.994, 15.749], [7.831, 5.221, 16.305], [10.106, 3.72, 16.231], [0.155, 0.972, 14.344], [7.75, 2.631, 16.792], [10.445, 4.351, 21.304], [9.56, 10.176, 13.076], [6.316, 5.878, 20.688], [0.385, 3.827, 18.85], [8.654, 10.96, 18.194], [3.533, 4.824, 14.011], [5.071, 6.684, 16.399], [8.448, 8.538, 17.436], [8.371, 3.6, 14.262], [4.904, 2.601, 12.177], [9.528, 1.827, 19.29], [2.542, 7.988, 14.252], [1.094, 9.605, 12.261], [4.86, 7.682, 21.241], [8.789, 1.213, 11.891], [2.284, 5.724, 19.419], [4.383, 1.411, 18.338], [5.96, 10.094, 14.99], [9.803, 9.488, 19.352], [1.082, 5.799, 13.37], [8.73, 7.341, 15.592], [2.275, 5.878, 16.452], [10.139, 8.522, 14.143], [1.081, 5.027, 17.641], [9.984, 0.666, 16.874], [1.377, 7.708, 12.63], [7.883, 10.51, 14.19]]}, "run_times": ["melt and quench of 2 cells with the learned potential PET-MAD, 64 runs (176 atoms): 2,322 to 5,152 s each on 4 vCPUs (AMD EPYC, Intel Xeon).", "r²SCAN relaxation, 127 runs (176 atoms): 468 to 9,899 s each on 16 vCPUs (AMD EPYC, Intel Xeon).", "HSE06 single point, 4 runs (176 atoms): 691 to 1,403 s each on 16 vCPUs (AMD EPYC, Intel Xeon)."]}